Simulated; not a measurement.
{"title": "Selective deposition: binding and first reactions of butanal on bare C54-TiSi₂(001)", "notation": "A star marks what is bound to the surface.", "series": [{"series": "Selective deposition: butanal on each surface", "what_changes": "the surface"}, {"series": "Selective deposition: each inhibitor on bare C54-TiSi₂(001)", "what_changes": "the inhibitor"}], "method": {"slab": "The slab was cut from the bulk crystal, with 4 atomic layers. The lowest 2 are held at the bulk's places. For this record DFT relaxed all but the 48 held atoms of the slab's 96 (Ti₃₂Si₆₄), in a periodic cell of 12.55 by 12.62 Å at 98° (1.57 nm²) that is 27.5 Å high.", "dft": "Plane-wave PAW DFT, with a cutoff of 540 eV (around which the plane waves fade out), a 3×3 mesh of k-points centred on Γ, Gaussian smearing of 0.2 eV and a dipole correction. Each gas is one molecule in a box, at the same cutoff. Structures were converged on r²SCAN+rVV10's own forces, to 0.03 eV/Å unless a doubt says otherwise, by our optimiser, in which a learned potential only chooses the next point. Each energy is then a single point with a search for lower electronic states, magnetic ones included. The values in optB88-vdW, rev-vdW-DF2 and RPBE are such single points on r²SCAN+rVV10's structures, and not those methods' own minima or saddles. RPBE has no dispersion term, so can put a state that dispersion binds, as it does a large adsorbed molecule, far too high.", "search_for_poses": "Poses of the whole molecule were proposed by the learned potential PET-MAD-S 1.6.0 and another learned potential, from 240 starts and by brief heating. DFT relaxed 6 of the lowest. The bound state is the lowest that stayed whole, of those and of the reactions' own starts, and a lower one may exist.", "search_for_reactions": "The sorts of reaction were chosen by rule, from the molecule's groups and the face's sites. Each was searched with the potential PET-MAD (PET-MAD-S 1.6, learned from r²SCAN without spin), with D3(BJ) added, from many docked starts at a few sites of each kind and from the lowest poses, by climbing from half-made bonds and by driving them. DFT followed the likeliest paths of the likeliest sorts, going by their tops and by how firmly their products are held. A product is its own path's, and a lower one may lie at another site. A saddle has a negative curvature in DFT, and was followed down on both sides. No barrier was searched for between the gas, the bound state and a path's own start. A lower path, or another reaction altogether, may exist.", "warnings": "The optimiser's points go through the program's interface for dynamics, which can warn of a trajectory's energy whenever the search jumps to an unrelated structure. A real change of electronic state at a given structure shows against its single point, and is then listed as a doubt.", "states": "All of these are r²SCAN+rVV10's, unless a key names another method. An atom's number is its place in the cell, and a bonded neighbour is any atom within about 1.3 times the sum of the covalent radii, which at a saddle can be a mere contact. Energies count from the surface before the step, with any arriving gas far away. An imaginary wavenumber is from DFT's curvature along a direction that the optimiser's model gave, so its size is a lower limit. Where a molecule has no bound empty level, its LUMO is a state of its box. The dipole is the whole cell's, and is positive where its positive end is on top. Lists of vibrations hold the other atoms still, and so can give a smaller imaginary one. Positions are those of the molecule and the atoms that hold it, with the vacuum along +z."}, "known_errors": ["This method's transition states missed our check against measurements: r²SCAN+rVV10 put 18 of 19, mostly of small molecules on silicon and metals, lower against the gas than experiments do, and was off by 0.38 eV on average (76% of their mean size, or 3.7 decades in a rate at 250 °C), and rev-vdW-DF2 by 0.30 eV (59%). A second check judged r²SCAN+rVV10's mean errors by pass marks that we fixed beforehand. Its measurements are mostly of small molecules, and its desorptions mostly of weakly bound ones, near 200 K. The 55 free-energy barriers to desorption from metals were 22% off, mostly too high, which passes, but is no better than guessing one value for all (rev-vdW-DF2 was 30% off, mostly too low, and misses). Without Au and Ag r²SCAN+rVV10's error is 32%, which would miss. The 31 on bare oxides and graphite were 18% off, which passes (rev-vdW-DF2 was 29% off, and misses). The 20 prefactors of desorption were 1.5 decades off, mostly too high, which only just passes, but is no better than guessing one value for all. The 16 free-energy barriers to a first reaction on metals were 26% off, mostly too low, which misses (rev-vdW-DF2 was 26% off, mostly too low, and misses). The 14 free-energy barriers to a layer's decomposition on metals were 51% off, mostly too high, which misses, and is no better than guessing one value for all (rev-vdW-DF2 was 50% off, and misses). The worst was four times too high, in a perfect layer that left its fragments no free site, and 3 more layers gave no value. The 10 chances that a precursor reacts at a collision were 4.2 decades off, too high in 8, which misses, and is no better than guessing one value for all (rev-vdW-DF2 was 4.0 decades off, too high in 8, and misses). About half of those references are our estimates from the dose that saturates a face, whereas the calculation is for its best site. The 12 chances that H₂ or CH₄ reacts at a collision with a metal were 1.6 decades off, too high in 12, which passes (rev-vdW-DF2 was 1.0 decades off, too high in 10, and passes). The 43 full layers' densities were 27% off, which misses. On metals the outcome was right for 42 of 43 molecules that react on heating, and 18 of 27 that leave whole, which misses. Another 5 of its slowest cases hadn't ended. No rate was checked for a precursor of Mo, Ru or Hf, on a native oxide, or for any precursor on a layer.", "In r²SCAN+rVV10, 39 bound states moved by 0.02 eV on average (1% of the binding), and by 0.2 eV at most. The tops of 34 fastest reactions moved by 0.11 eV (11% of the barrier): four were lower by 0.1 to 0.5 eV, and three were higher, the worst by 0.8 and 1.2 eV. Once a slower reaction's top fell by 0.5 eV, which made it the fastest. Both searches share their potentials and their rules for sites, so they can miss the same path.", "Outside the rates, energies are electronic ones, extrapolated to no smearing, with no zero-point, thermal or entropy terms and no spin–orbit coupling. They hold for this slab and coverage, and the slab's size wasn't varied for this case.", "The face is one ideal slab, without steps, defects or impurities other than any that its description names, and it carries one such molecule in each cell.", "These are calculated steps on ideal slabs, and no forecast of whether or where a film grows, even where the methods agree. A rule that we built on such steps called 22 of 50 published cases of selective deposition rightly (44%), where always saying “no selectivity” gets 25.", "The TiSi₂(001) slab isn't in its lowest form. The values here count from the slab as it was prepared, unless they say otherwise. We didn't test whether a state has taken a lower form."], "doubts": ["Some of these results are doubtful; see the notes after them."], "binding": {"value": {"quantity": "adsorption energy, which is negative where it binds. With its sign turned it's the barrier to desorption, if none lies in the way of adsorption", "eV": {"r²SCAN+rVV10": -2.45, "optB88-vdW": -2.32, "rev-vdW-DF2": -2.27, "RPBE": -1.17}, "agreement": "The slab's 3 methods with dispersion agree on the sign, and span 0.18 eV, or 7% of r²SCAN+rVV10's value. RPBE, without dispersion, has the same sign as r²SCAN+rVV10."}, "relaxed_poses_above_the_lowest_in_r²SCAN+rVV10_eV": "0.00, 0.01, 0.06, 0.08, 0.31, 0.34. These are the relaxations' own energies, before any search for a lower magnetic state.", "held_by": "1 bond between its O and the face's Si, 1 bond between its C and the face's Si and 1 bond between its O and the face's Ti", "shortest_distances_Å": {"its O to the face's Si": 1.8, "its C to the face's Si": 1.97, "its O to the face's Ti": 2.22}, "its_most_stretched_bond": "C–O, by 21%", "states": {"the surface alone": {"bonded_neighbours_Å": {"Si85": "Si62 2.43, Si89 2.51, Si94 2.72, Ti78 2.58, Ti53 2.61, Ti77 2.77, Ti75 2.86", "Si91": "Si67 2.43, Si87 2.51, Si84 2.72, Ti76 2.58, Ti53 2.61, Ti75 2.77, Ti77 2.86"}, "bader_charges_e": {"Si85": -0.66, "Si91": -0.66}, "work_function_eV": 3.84, "dipole_e_Å": 0.05}, "the free molecule": {"bonded_neighbours_Å": {"C100": "H109 1.11, O101 1.20, C99 1.50", "O101": "C100 1.20"}, "bader_charges_e": {"C100": 1.07, "O101": -1.17}, "homo_lumo_gap_eV": {"r²SCAN+rVV10": 4.53}}, "the bound molecule": {"bonded_neighbours_Å": {"Si85": "C100 1.97, Si89 2.54, Si62 2.54, Si94 2.58, Ti78 2.63, Ti53 2.64, Ti77 2.76, Ti75 2.97", "Si91": "O101 1.80, Si67 2.53, Si87 2.53, Si84 2.63, Ti53 2.61, Ti76 2.62, Ti75 2.71, Ti77 2.99", "C100": "H109 1.12, O101 1.45, C99 1.52, Si85 1.97", "O101": "C100 1.45, Si91 1.80, Ti75 2.22"}, "bader_charges_e": {"Si85": 0.16, "Si91": 0.2, "C100": -0.16, "O101": -1.36, "sum over the atoms from the gas": -1.54}, "work_function_eV": 3.64, "dipole_e_Å": 0.21}}, "vibrations": {"method": "r²SCAN+rVV10, harmonic, with imaginary wavenumbers written as negative", "moving_atoms": "C4H8OSi2", "zero_point_energy_less_the_reactants_eV": 0.05, "wavenumbers_per_cm": [3101, 3089, 3027, 3019, 3011, 2966, 2899, 2750, 1495, 1493, 1464, 1438, 1400, 1366, 1311, 1302, 1270, 1241, 1199, 1128, 1076, 1045, 1029, 915, 891, 865, 730, 611, 568, 477, 438, 347, 311, 291, 276, 253, 240, 208, 203, 176, 157, 119, 85, 51, 20]}, "positions_Å": "Ti75 9.41 5.55 12.48; Si85 7.60 3.19 12.51; Si91 6.77 6.17 12.48; C97 8.71 1.80 16.98; C98 7.92 2.22 15.76; C99 8.15 3.68 15.39; C100 7.32 4.15 14.21; O101 7.68 5.52 13.88; H102 8.56 0.74 17.21; H103 8.41 2.38 17.86; H104 9.78 1.96 16.83; H105 8.21 1.59 14.90; H106 6.85 2.03 15.90; H107 9.21 3.83 15.14; H108 7.95 4.32 16.26; H109 6.25 4.16 14.53"}, "reactions": [{"sort": "scission of one of its C–H bonds", "equation": "butanal → C₄H₇O* + H*, by C–H scission", "reacting_bonds": {"where_the_path's_search_began": "at a C bonded to one C, one H and one O, with the molecule's H brought to a Si atom bonded to two Si and four Ti, and its C to a Si atom bonded to two Si and four Ti", "bonds_to_break": ["C100–H109"], "pairs_that_the_search_drew_together": ["H109–Si81", "C100–Si93"]}, "outcome": "One saddle was found on the path. The product has a lower form, which a learned potential found and DFT relaxed, and the way to it wasn't calculated. The reaction energy is that form's.", "doubts": ["Some of these results are doubtful; see the notes after them."], "values": [{"quantity": "barrier, from the bound molecule to the highest saddle", "eV": {"r²SCAN+rVV10": 0.81, "optB88-vdW": 0.79, "rev-vdW-DF2": 0.71, "RPBE": 0.85}, "agreement": "The slab's 3 methods with dispersion span 0.10 eV, or 12% of r²SCAN+rVV10's value."}, {"quantity": "energy of the highest saddle, from the reactants apart", "eV": {"r²SCAN+rVV10": -1.64, "optB88-vdW": -1.53, "rev-vdW-DF2": -1.56, "RPBE": -0.31}, "agreement": "The slab's 3 methods with dispersion agree on the sign, and span 0.11 eV, or 7% of r²SCAN+rVV10's value. RPBE, without dispersion, has the same sign as r²SCAN+rVV10."}, {"quantity": "reaction energy with all the products on the surface, from the reactants apart", "eV": {"r²SCAN+rVV10": -2.13, "optB88-vdW": -1.97, "rev-vdW-DF2": -1.98, "RPBE": -0.6}, "agreement": "The slab's 3 methods with dispersion agree on the sign, and span 0.16 eV, or 8% of r²SCAN+rVV10's value. RPBE, without dispersion, has the same sign as r²SCAN+rVV10."}], "states": [{"state": "the path's start", "is": "a minimum", "energy_eV": -2.39, "lengths_Å": {"C100–H109": 1.11, "H109–Si81": 2.67, "C100–Si93": 1.98}, "bonded_neighbours_Å": {"Si81": "Si58 2.39, Si94 2.57, Si90 2.77, Ti49 2.51, Ti74 2.53, Ti77 2.77, Ti73 3.06", "Si93": "C100 1.98, Si87 2.52, Si69 2.64, Si83 2.68, Ti79 2.63, Ti49 2.71, Ti77 2.88, Ti73 2.96", "C100": "H109 1.11, O101 1.41, C99 1.53, Si93 1.98", "H109": "C100 1.11"}, "bader_charges_e": {"Si81": -0.55, "Si93": 0.24, "C100": -0.07, "H109": -0.04, "sum over the atoms from the gas": -1.25}, "work_function_eV": 3.64, "dipole_e_Å": 0.21, "other_bonds_since_the_reactants": "Ti73–O101 formed, and Si81–Si93 parted"}, {"state": "the saddle", "is": "a saddle", "energy_eV": -1.64, "lengths_Å": {"C100–H109": 1.71, "H109–Si81": 1.87, "C100–Si93": 1.89}, "imaginary_wavenumber_per_cm": 721, "bonded_neighbours_Å": {"Si81": "H109 1.87, Si58 2.45, Si94 2.53, Si90 2.85, Ti49 2.56, Ti74 2.56, Ti77 2.63, Ti73 2.97", "Si93": "C100 1.89, Si87 2.47, Si69 2.53, Si83 2.71, Ti79 2.58, Ti49 2.66, Ti77 2.73, Ti73 3.00", "C100": "O101 1.31, C99 1.50, Si93 1.89", "H109": "Si81 1.87, Ti77 2.03"}, "bader_charges_e": {"Si81": -0.3, "Si93": 0.27, "C100": 0.06, "H109": -0.38, "sum over the atoms from the gas": -1.49}, "work_function_eV": 3.59, "dipole_e_Å": 0.25, "other_bonds_since_the_reactants": "Ti73–O101, Ti77–H109 and Si88–Si90 formed, and Si81–Si93 parted"}, {"state": "the path's end", "is": "a minimum", "energy_eV": -1.85, "lengths_Å": {"C100–H109": 2.42, "H109–Si81": 1.67, "C100–Si93": 1.87}, "bonded_neighbours_Å": {"Si81": "H109 1.67, Si58 2.51, Si94 2.54, Si90 2.84, Ti49 2.57, Ti74 2.58, Ti77 2.64, Ti73 3.04", "Si93": "C100 1.87, Si87 2.43, Si69 2.55, Ti79 2.60, Ti49 2.65, Ti77 2.67, Ti73 3.10", "C100": "O101 1.29, C99 1.50, Si93 1.87", "H109": "Si81 1.67, Ti77 1.96"}, "bader_charges_e": {"Si81": -0.04, "Si93": 0.28, "C100": 0.06, "H109": -0.65, "sum over the atoms from the gas": -1.77}, "work_function_eV": 3.58, "dipole_e_Å": 0.26, "other_bonds_since_the_reactants": "Ti73–O101 and Ti77–H109 formed, and Si81–Si93 parted"}, {"state": "the settled product", "bonded_neighbours_Å": {"Si81": "H109 1.68, Si58 2.55, Si94 2.58, Si90 2.91, Ti49 2.56, Ti74 2.61, Ti77 2.63, Ti73 2.98", "Si93": "C100 2.00, Si69 2.44, Si87 2.48, Ti49 2.58, Ti79 2.67, Ti77 2.68, Ti73 3.14", "C100": "O101 1.41, C99 1.53, Si93 2.00, Si83 2.02", "H109": "Si81 1.68, Ti77 1.95"}, "bader_charges_e": {"Si81": -0.07, "Si93": 0.21, "C100": -0.68, "H109": -0.66}, "work_function_eV": 3.69, "dipole_e_Å": 0.17}], "vibrations_at_its_top": {"method": "r²SCAN+rVV10, harmonic, with imaginary wavenumbers written as negative", "moving_atoms": "C4H8OSi2", "zero_point_energy_less_the_reactants_eV": -0.12, "wavenumbers_per_cm": [3089, 3066, 3053, 3025, 3018, 3002, 2844, 1511, 1475, 1464, 1448, 1355, 1347, 1342, 1279, 1256, 1230, 1137, 1086, 1061, 1028, 989, 909, 875, 858, 771, 639, 567, 456, 385, 321, 318, 291, 273, 268, 266, 219, 200, 193, 166, 148, 123, 78, 65, -725]}, "positions_Å": {"the saddle": "Ti73 0.50 2.32 12.54; Ti77 4.93 3.84 12.38; Si81 3.40 1.70 12.39; Si93 2.33 4.69 12.50; C97 1.32 6.69 15.38; C98 1.56 5.39 16.13; C99 2.64 4.47 15.53; C100 2.24 3.88 14.21; O101 1.34 2.92 14.23; H102 0.69 6.49 14.49; H103 2.26 7.17 15.09; H104 0.75 7.41 15.98; H105 1.87 5.63 17.15; H106 0.62 4.83 16.22; H107 2.85 3.66 16.23; H108 3.56 5.05 15.39; H109 3.62 3.01 13.70", "the settled product": "Ti49 2.68 3.13 10.37; Si69 1.80 5.74 10.31; Ti73 0.42 2.23 12.46; Ti77 4.95 3.90 12.39; Ti79 1.40 7.17 12.41; Si81 3.36 1.81 12.45; Si83 -0.63 5.07 12.53; Si87 4.16 6.41 12.39; Si93 2.38 4.68 12.42; C97 1.37 7.54 16.29; C98 1.29 6.81 14.96; C99 1.06 5.31 15.07; C100 0.90 4.57 13.75; O101 0.71 3.20 14.04; H102 1.54 8.60 16.14; H103 2.18 7.13 16.90; H104 0.43 7.42 16.84; H105 0.45 7.27 14.39; H106 2.25 6.99 14.44; H107 0.16 5.13 15.67; H108 1.89 4.85 15.62; H109 3.85 2.89 13.64"}, "notes_on_the_results": {"doubts": ["By the path's start, Si81–Si93 parted too. The energies include that."]}}], "rates": {"about": "Rates are by transition-state theory, from each named method's energies on r²SCAN+rVV10's structures, with a value for each temperature. The spread is the range of the methods' logarithms. rev-vdW-DF2 and optB88-vdW are close kin, so their agreement shows little. Gases are ideal, with their translation, rigid rotation, symmetry number and spin. Calculated vibrations are r²SCAN+rVV10's harmonic ones, of the whole molecule and of the surface's light atoms that it engages. A small imaginary one counts as real, and any under 50 cm⁻¹ is raised to that. Every site is taken to cover 0.2 nm², to match the calculated one, to ignore its neighbours and to trap each molecule that strikes it while it's empty. Desorption follows from that by detailed balance. “At once” marks a constant over kT/h, about 10¹³ s⁻¹, where this theory fails and no spread is given. A reaction's rate is how fast an unreacted site is converted for good, if that were its only reaction. A product can fall back until its by-product leaves, or until a further step uses it up, which is assumed to take a second. Only the time that a site spends unreacted is counted, so a rate can exceed that step's. An H atom that splits off an arriving molecule on a metal is assumed not to return. The rate includes the wait for a molecule, so it can't exceed the collisions, and methods that all reach that limit may still differ on the barrier. Tunnelling, other conformers and a weakly bound molecule's free gliding are left out, so the spread isn't the whole error. These are single steps on an ideal face, and not rates of growth.", "celsius": [150, 250, 350, 450], "gas_pressure_Pa": 10, "log10_collisions_with_a_site_per_second": [4.5, 4.4, 4.4, 4.4], "the_whole_molecule": {"vibrations": "calculated", "entropy_of_adsorption_J_per_mol_K_at_250_C_and_1_bar": -203, "desorption": {"log10_prefactor_per_second_at_250_C": 18.8, "arrhenius_activation_energy_eV_at_250_C": {"r²SCAN+rVV10": 2.37, "rev-vdW-DF2": 2.2, "optB88-vdW": 2.24}, "log10_rate_constant_per_second": {"r²SCAN+rVV10": [-9.5, -4.0, -0.4, 2.2], "rev-vdW-DF2": [-7.4, -2.3, 1.0, 3.5], "optB88-vdW": [-7.9, -2.8, 0.7, 3.1], "spread": [2.1, 1.7, 1.4, 1.3]}}, "log10_share_of_sites_taken_if_it_did_not_react": {"r²SCAN+rVV10": [0.0, 0.0, 0.0, 0.0], "rev-vdW-DF2": [0.0, 0.0, 0.0, -0.1], "optB88-vdW": [0.0, 0.0, 0.0, 0.0], "spread": [0.0, 0.0, 0.0, 0.1]}}, "reactions": [{"equation": "butanal → C₄H₇O* + H*, by C–H scission", "note": "By r²SCAN+rVV10 at 150 °C its H could return within a second, so its rate holds only if that H is carried off.", "vibrations": "calculated", "over_its_transition_state_from_the_bound_molecule": {"log10_prefactor_per_second_at_250_C": 12.4, "arrhenius_activation_energy_eV_at_250_C": {"r²SCAN+rVV10": 0.67, "rev-vdW-DF2": 0.57, "optB88-vdW": 0.65}, "log10_rate_constant_per_second": {"r²SCAN+rVV10": [4.4, 5.9, 7.0, 7.7], "rev-vdW-DF2": [5.6, 6.9, 7.8, 8.4], "optB88-vdW": [4.6, 6.1, 7.1, 7.9], "spread": [1.2, 1.0, 0.8, 0.7]}}, "log10_reverse_rate_constant_per_second": {"r²SCAN+rVV10": [7.6, 8.7, 9.4, 10.0], "rev-vdW-DF2": [8.4, 9.4, 10.0, 10.5], "optB88-vdW": [8.2, 9.2, 9.9, 10.4], "spread": [0.8, 0.7, 0.6, 0.5]}, "log10_chance_that_a_colliding_molecule_reacts_before_it_leaves": {"r²SCAN+rVV10": [0.0, 0.0, 0.0, 0.0], "rev-vdW-DF2": [0.0, 0.0, 0.0, 0.0], "optB88-vdW": [0.0, 0.0, 0.0, 0.0], "spread": [0.0, 0.0, 0.0, 0.0]}, "log10_rate_per_site_per_second": {"r²SCAN+rVV10": [4.1, 4.4, 4.4, 4.4], "rev-vdW-DF2": [4.4, 4.4, 4.4, 4.4], "optB88-vdW": [4.3, 4.4, 4.4, 4.4], "spread": [0.3, 0.0, 0.0, 0.0]}}]}, "notes_on_the_results": {"doubts": ["This four-layer slab takes a slight (2×1) distortion, which is calculated and not a measured one.", "The bound molecule has a bond far longer than in the gas (C–O, by 21%), so it's only loosely called whole."]}, "run_times": ["placing of the adsorbate's starts, by geometry alone: 4 s on 4 vCPUs (Intel Xeon).", "relaxations with a learned potential, and not DFT, 2 runs (109 atoms): 2 to 25 s each on one shared H100.", "anneals by molecular dynamics, and relaxations with a learned potential, and not DFT, 2 runs (109 atoms): 36 to 46 s each on one shared H100.", "search for poses with the learned potential PET-MAD-S 1.6.0 and D3 (109 atoms): 957 s on 16 vCPUs (Intel Xeon).", "r²SCAN+rVV10 relaxation, with the learned potential PET-MAD choosing the steps, 8 runs (96 to 109 atoms): 228 to 617 s each on 16 vCPUs (AMD EPYC).", "r²SCAN+rVV10 single point, with a search for lower electronic states, 6 runs (96 to 109 atoms): 906 to 2,901 s each on 16 vCPUs (AMD EPYC, Intel Xeon).", "r²SCAN+rVV10 relaxation of a molecule in the DFT code, with the learned potential PET-MAD choosing the steps (13 atoms): 31 s on 8 vCPUs (AMD EPYC).", "r²SCAN+rVV10 single point of a molecule in the DFT code, with a search for lower electronic states (13 atoms): 35 s on 8 vCPUs (AMD EPYC).", "search for the step's paths with the learned potential PET-MAD and D3(BJ) (109 atoms): 2,484 s on 32 vCPUs (AMD EPYC).", "r²SCAN+rVV10 search for saddles and their ends in the DFT code, with the learned potential PET-MAD choosing the steps (109 atoms): 7,941 s on 32 vCPUs (Intel Xeon).", "rev-vdW-DF2 single point, with a search for lower electronic states, 3 runs (96 to 109 atoms): 529 to 1,235 s each on 16 vCPUs (AMD EPYC, Intel Xeon).", "optB88-vdW single point, with a search for lower electronic states, 3 runs (96 to 109 atoms): 363 to 1,108 s each on 16 vCPUs (AMD EPYC, Intel Xeon).", "RPBE single point, with a search for lower electronic states, 3 runs (96 to 109 atoms): 598 to 1,756 s each on 16 vCPUs (AMD EPYC, Intel Xeon).", "rev-vdW-DF2 single point of a molecule in the DFT code, with a search for lower electronic states (13 atoms): 27 s on 8 vCPUs (AMD EPYC).", "optB88-vdW single point of a molecule in the DFT code, with a search for lower electronic states (13 atoms): 20 s on 8 vCPUs (AMD EPYC).", "RPBE single point of a molecule in the DFT code, with a search for lower electronic states (13 atoms): 12 s on 8 vCPUs (AMD EPYC).", "rev-vdW-DF2 single points on 3 structures in the DFT code, with a search for lower electronic states (109 atoms): 3,966 s on 16 vCPUs (Intel Xeon).", "optB88-vdW single points on 3 structures in the DFT code, with a search for lower electronic states (109 atoms): 1,131 s on 16 vCPUs (AMD EPYC).", "RPBE single points on 3 structures in the DFT code, with a search for lower electronic states (109 atoms): 5,592 s on 16 vCPUs (Intel Xeon).", "r²SCAN+rVV10 force constants by finite differences in the DFT code, 13 runs (96 to 109 atoms): 482 to 5,543 s each on 16 vCPUs (AMD EPYC, Intel Xeon).", "r²SCAN+rVV10 force constants by finite differences in the DFT code (13 atoms): 413 s on 8 vCPUs (AMD EPYC)."]}